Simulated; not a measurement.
{"step": "CH3CHI* → CH3CH* + I*", "face": "Cu(111)", "about": "Part of a network of reactions for the thermal atomic layer deposition of Cu on itself. The slab was cut from the crystal at rev-vdW-DF2's lattice (a = 3.608 Å), and is 6.2 Å thick, with its lowest 50% of atoms held. In rev-vdW-DF2's tests of this slab with Cl, CO and an adatom, a finer k-mesh than the energies' moved an energy of adsorption by up to 0.02 eV (1.4%), a wider cell (where the site was the same) by 0.03 eV (2.2%), and more held layers by 0.04 eV (3.0%), where the percentages are of those energies' mean size.", "method": "Plane-wave PAW DFT in our DFT code. rev-vdW-DF2 made the structures and vibrations, from starts that learned potentials proposed, and r²SCAN+rVV10, optB88-vdW and RPBE are single points on those structures. optB88-vdW is close kin to rev-vdW-DF2, so their agreement shows little, and RPBE has no dispersion, so it binds large fragments too weakly. A star marks what is adsorbed. Each fragment is alone in its cell on a clean face, where a film that grows is crowded and rough. Energies are electronic, with no zero-point energy unless they say so. The slab is Cu64, with its lowest 32 atoms held, in a cell of 0.90 nm² by 22.5 Å, with a dipole correction. Its k-mesh is 2×2 shifted for structures and 4×4 shifted for energies, which are extrapolated from a Gaussian smearing of 0.2 eV. Each energy had a search for lower electronic states. rev-vdW-DF2's also tested for a magnet, and the other methods have spin only where it found one. Wavenumbers are with the slab held still, so by the reduced mass the stretch of a bond to one of its atoms is too low, by up to about half where that atom is much the lighter. Reactants and products are each at their lowest found, and apart, from runs that aren't among those timed here. Atoms count as bonded within 1.22 times the sum of their covalent radii plus 0.1 Å, and hollows of different stacking aren't told apart.", "search": "The learned potential PET-MAD began 18 scans and 40 guesses with the bonds half made, and refined the lowest, which it also tried at 24 other places. Another learned potential climbed from 32 copies of the lowest tops. DFT tried 4 of the lowest paths, and a lower one may exist. Moves between sites and conformers are taken to be faster than the step. One calculator jumped between all these structures, which is the likely cause of any warning on its trajectory's energy.", "known_errors": ["Against 15 barriers of small molecules on Ru, Rh, Ir and NiAl, derived from measurements (three are those of functionals that match molecular beams, one of them RPBE), the mean absolute error was 0.41 eV (46% of the mean size) in rev-vdW-DF2, 0.50 (55%) in r²SCAN+rVV10, 0.35 (39%) in optB88-vdW and 0.16 (18%) in RPBE. On average rev-vdW-DF2 put the 7 from the gas 0.56 eV (77%) too low, the 5 splittings on the surface 0.29 eV (31%) too low and the 3 recombinations 0.28 eV (22%) too high. In rev-vdW-DF2, 29 differences between them of over 0.2 eV (0.87 on average) were 58% off, and 86% had the right sign. So rev-vdW-DF2 missed our pass mark (0.2 eV and 25%, with differences under 50% off and 85% right in sign). RPBE met it. Trends between faces are barely tested. No measured case had a halogen, a precursor or a large ligand, or was on Mo or a silicide.", "A random 162 steps were searched again on PET-MAD alone, about three times as hard and from another seed. In rev-vdW-DF2 its top was over 0.1 eV lower (about 14% of a typical barrier) in 24, and that much higher in 11. Only 10 of the lower ones were converged saddles that lead to the products, and those were at most 0.5 eV lower.", "As a test of the program alone, VASP made r²SCAN+rVV10 single points on the same structures for 1099 steps of smaller fragments without spin. Its barriers differed from our DFT code's by a mean 0.004 eV (0.6% of their mean size), and by at most 0.03."], "outcome": "The top is a saddle that was converged on DFT's forces, with a negative curvature along its mode. DFT relaxations from its two sides gave the structures before and after it. Those could stop at 0.05 eV/Å, so either may be a shelf and no true minimum.", "top_above_the_reactants_eV": {"rev-vdW-DF2": 0.1, "r²SCAN+rVV10": 0.07, "optB88-vdW": 0.12, "RPBE": 0.15, "range": "0.08 eV, 73% of their mean size (0.05 eV without RPBE)"}, "reaction_energy_eV": {"rev-vdW-DF2": -0.7, "r²SCAN+rVV10": -0.92, "optB88-vdW": -0.64, "RPBE": -0.68, "range": "0.28 eV, 38% of their mean size (0.28 eV without RPBE)", "signs": "agree"}, "rates": {"about": "By transition-state theory, at kT/h over the highest in free energy of the top and the two sides, with no tunnelling, diffusion or count of equivalent paths. Where two fragments meet, a constant is per site, and is to be multiplied by both coverages. The adsorbate's atoms vibrate harmonically on a rigid slab, with imaginary modes and those under 50 cm⁻¹ raised to that, which understates the entropy of what is loosely bound.", "°C": [200, 300, 400], "forward": {"rev-vdW-DF2_zero_point_change_to_the_top_eV": -0.03, "rev-vdW-DF2_prefactor_over_the_top_at_300_°C_per_s": "6.2e+12", "log10_rate_constant_per_s": {"rev-vdW-DF2": [12.0, 12.2, 12.3], "r²SCAN+rVV10": [12.4, 12.5, 12.5], "optB88-vdW": [11.8, 12.0, 12.2], "RPBE": [11.5, 11.8, 12.0], "range": [0.9, 0.7, 0.5], "range_without_RPBE": [0.6, 0.5, 0.3]}}, "backward": {"rev-vdW-DF2_zero_point_change_to_the_top_eV": 0.02, "rev-vdW-DF2_prefactor_over_the_top_at_300_°C_per_s": "3.9e+12", "log10_rate_constant_per_s": {"rev-vdW-DF2": [3.8, 5.3, 6.4], "r²SCAN+rVV10": [1.8, 3.7, 5.0], "optB88-vdW": [4.2, 5.7, 6.7], "RPBE": [3.6, 5.2, 6.3], "range": [2.4, 2.0, 1.7], "range_without_RPBE": [2.4, 2.0, 1.7]}}}, "in_rev-vdW-DF2": {"apart": {"CH3CHI*": "C to 1 Cu; I to 2 Cu", "CH3CH*": "C to 3 Cu", "I*": "I to 3 Cu"}, "along_the_path": {"before": {"eV_against_the_top_on_the_structures_mesh": -0.12, "parting_C5–I7_Å": 2.28, "bonded": "C to 1 Cu; I to 2 Cu"}, "top": {"eV_against_the_top_on_the_structures_mesh": 0.0, "parting_C5–I7_Å": 2.49, "bonded": "C to 1 Cu; I to 3 Cu"}, "after": {"eV_against_the_top_on_the_structures_mesh": -0.77, "parting_C5–I7_Å": 4.22, "bonded": "C to 3 Cu; I to 3 Cu"}}, "at_the_top": {"bonds_to_the_slab_Å": {"C5–Cu(s)": [2.0], "I7–Cu(s)": [2.72, 2.78, 2.85]}, "own_bonds_Å": {"C1–H2": 1.1, "C1–H3": 1.11, "C1–H4": 1.1, "C1–C5": 1.51, "C5–H6": 1.1, "C5–I7": 2.49}, "bader_charge_e": -0.27, "bader_charges_e": {"C1": 0.02, "H2": 0.01, "H3": 0.03, "H4": 0.01, "C5": -0.31, "H6": 0.03, "I7": -0.07}, "work_function_eV": {"clean": 5.02, "with_it": 4.28}, "d_band_centre_of_the_bonded_atoms_when_clean_eV": -2.44, "largest_move_of_a_slab_atom_Å": 0.15, "wavenumbers_cm-1": "152i 33 39 56 91 198 215 244 377 858 895 956 1026 1217 1330 1394 1423 2899 2955 2957 2995", "structure_Å": "C1 0.00 0.00 2.90; H2 -0.14 -0.33 3.94; H3 -0.34 1.05 2.84; H4 1.07 0.00 2.65; C5 -0.83 -0.79 1.92; H6 -1.86 -0.92 2.29; I7 -0.34 -3.19 2.38; Cu(s) -0.28 -1.46 0.11; Cu(s) -1.57 -3.79 0.02; Cu(s) 1.04 -3.77 0.04"}}, "run_times": ["a search for a fragment's poses with the learned potential PET-MAD (71 atoms): 432 s on 16 vCPUs (Intel Xeon).", "a search for a step's saddles with the learned potential PET-MAD (71 atoms): 795 s on 16 vCPUs (Intel Xeon).", "rev-vdW-DF2 search for a saddle and its ends in our DFT code, with the learned potential PET-MAD choosing the steps, 2 runs (71 atoms): 644 to 2,123 s each on 16 vCPUs (Intel Xeon).", "rev-vdW-DF2 relaxation of a slab in our DFT code (64 atoms): 33 s on 16 vCPUs (AMD EPYC).", "rev-vdW-DF2 single point on a slab in our DFT code, with a search for lower electronic states, 3 runs (64 to 71 atoms): 61 to 996 s each on 16 vCPUs (AMD EPYC, Intel Xeon).", "r²SCAN+rVV10 single point on a slab in our DFT code, with a search for lower electronic states, 2 runs (64 to 71 atoms): 156 to 422 s each on 16 vCPUs (AMD EPYC, Intel Xeon).", "optB88-vdW single point on a slab in our DFT code, with a search for lower electronic states, 2 runs (64 to 71 atoms): 51 to 114 s each on 16 vCPUs (AMD EPYC, Intel Xeon).", "RPBE single point on a slab in our DFT code, with a search for lower electronic states, 2 runs (64 to 71 atoms): 42 to 94 s each on 16 vCPUs (AMD EPYC, Intel Xeon).", "searches for saddles and their ends with a learned potential, and not DFT (71 atoms): 19 s on one shared H100.", "rev-vdW-DF2 force constants of an adsorbate by finite differences in our DFT code, 2 runs (71 atoms): 268 to 355 s each on 16 vCPUs (AMD EPYC, Intel Xeon)."]}